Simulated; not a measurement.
{"material": "amorphous SiO₂/largely crystalline HfO₂ with an oxide layer of 50% Dy and 50% Ra, at 3.6×10¹⁴ cations/cm²", "family": "thinner and thicker dipole layers between amorphous silica and largely crystalline hafnia", "design": {"dopant": "Ra", "codopant": "Dy", "share": 50, "cations": 4}, "added_cations_1e14_per_cm2": {"Dy": 1.81, "Ra": 1.81}, "method": "Learned potentials made this structure. NEP89 quenched the two films, and PET-MAD relaxed them, and then, with every mass set to 25 u, melted the middle of the stack at 5000 K, held it at 3200 K for 4.5 ps, cooled it to 1400 K in 9 ps and then to 100 K, and relaxed it. r²SCAN in our DFT code at 500 eV (PAW, Γ point, dipole correction) then relaxed it for up to 12 steps, towards 0.12 eV/Å. Atoms tagged 0 stayed where the potentials put them, and those tagged 2 moved as one body. The undoped stacks' and crystalline oxides' values were calculated beforehand in our DFT code, with the same PAW files. A threshold shift is the vacuum step of a blank, which is the same stack with a layer of HfO₂, less this stack's. The learned potential is poor for open 4f shells, so it melted Y in place of Dy, and only the DFT relaxation tells the two apart. There Dy is trivalent, with its 4f electrons held in the core, so their levels are left out of the gap. The blank's layer has as many cations as this one. What HSE06 adds to the blank is taken from a blank with eight. No cell was tested for whether bonds still join the silica to the hafnia.", "check_against_measurements": "At this dose the method failed its check. With La, Al and Y, mean shifts from the blank were 0.165 V off, where predicting no shift gives 0.166, though the three came out in the measured order. From the stack with no layer, which wasn't the check's zero, they were 0.05 V off. The measured values were interpolated or scaled from other doses, and the other elements and quantities are unchecked at this one. Measured with Dy alone, in other stacks: about −0.25 V from a 1 nm cap, of which an unknown share reached the interface (Van Elshocht et al., Journal of Vacuum Science and Technology B 27, 209, 2009). No measured shift was compared for Ra.", "limits": "There is no silicon channel, gate metal or fixed charge, and the layer was put at the interface by hand. The potentials have no explicit long-range electrostatics. PET-MAD's energies favour large dipoles more than r²SCAN's do, so it probably exaggerates differences between layers. The slab's free faces can set its gap. The melt's height is fixed by an assumed volume for each oxide, which the added thickness mostly repeats.", "note": "This is one small glass. Its step scatters from glass to glass by 0.6 to 1.2 V, depending on the layer, so only the mean of many is a prediction. A state's shares are as our DFT code divides it among the atoms, and another division would give other shares.", "caution": "Some of these results are doubtful; see the notes after them.", "zero_of_the_shifts": "The blank only adds HfO₂ to HfO₂, which should shift nothing, yet its vacuum step lies 0.21 ± 0.05 V from that of the stack with no layer, for an unknown cause. So the zero of these shifts is unsure by about that much, and those from the blank were mostly more negative than the measured ones.", "threshold_shift_of_all_cells_V": {"mean": -0.518, "standard_error": 0.079, "cells": 128, "mean_from_the_stack_with_no_layer": -0.305}, "r2SCAN": {"vacuum_step_hafnia_less_silica_eV": -0.492, "slab_gap_eV": 4.304, "highest_filled_state_shares": {"O": 0.94, "Si": 0.0, "Hf": 0.05, "Dy": 0.01, "Ra": 0.0}, "lowest_empty_state_shares": {"O": 0.48, "Si": 0.04, "Hf": 0.46, "Dy": 0.01, "Ra": 0.01}, "threshold_shift_V": -0.758, "largest_force_left_eV_per_angstrom": 0.371, "dopants": {"Dy": {"effective_coordination_number": 4.41, "oxygen_bond_angstrom": 2.199, "share_of_its_oxygens_on_Si": 0.33, "share_of_its_oxygens_on_Hf": 0.67}, "Ra": {"effective_coordination_number": 5.76, "oxygen_bond_angstrom": 2.762, "share_of_its_oxygens_on_Si": 0.23, "share_of_its_oxygens_on_Hf": 0.77}}, "Si_O_Si_bridges": 46, "oxygens_on_one_Si": 4, "O_O_bonds": 0}, "structure_from_the_learned_potentials": {"cell_angstrom": [10.5, 10.5, 28.0], "elements": "O O Si O O O O O O Si Si Si Si O O Si O Si O O O Si Si O O Si O O Si O O O O Si O Si Si O O Si O O O O O O O O Si O O O Si O O O O Si Si Si Si O Si Si O O O O O Si O O Hf O O Hf O Hf Hf O O O Hf Hf O O Hf O Hf O Hf O O O Hf O Hf O O O O O Hf O O O O O O O O O O O O O O O O Hf O O Hf Hf O O O Hf O O Hf Hf O O O Hf O O Hf Hf O Hf Hf Hf Dy O Ra O O Dy O O Ra", "tags": "110010010100100011101110111010101001111001101001011001010110000100111010212121212121211122222212111112212222111211112111111211222211222212212122111111111", "positions_angstrom": [[0.413, 3.243, 12.715], [4.467, 8.37, 9.873], [0.344, 5.976, 6.149], [9.718, 9.804, 5.337], [4.367, 2.603, 10.419], [4.152, 6.838, 7.836], [7.251, 0.693, 5.222], [9.615, 4.767, 10.899], [0.529, 8.757, 7.456], [6.869, 10.219, 11.344], [0.458, 9.596, 8.828], [3.5, 6.407, 6.409], [7.172, 5.106, 13.277], [6.832, 5.11, 6.699], [0.654, 3.058, 7.88], [5.507, 4.121, 6.567], [6.878, 10.276, 9.728], [9.408, 8.741, 11.149], [7.857, 5.634, 9.084], [6.113, 8.684, 7.841], [4.566, 5.199, 10.049], [5.22, 3.742, 9.666], [8.391, 5.775, 10.611], [4.323, 5.068, 5.952], [0.39, 8.568, 11.9], [1.791, 8.222, 11.096], [2.214, 6.659, 10.849], [5.189, 3.599, 8.075], [0.658, 2.094, 9.172], [5.562, 2.706, 5.695], [8.628, 4.979, 13.928], [8.28, 10.356, 7.425], [6.462, 1.183, 11.884], [6.818, 10.139, 8.108], [4.544, 0.043, 5.305], [2.984, 2.726, 11.26], [3.521, 5.696, 11.191], [5.747, 9.195, 11.968], [9.642, 9.422, 9.715], [5.759, 1.071, 5.858], [3.595, 9.379, 7.456], [2.947, 4.31, 11.803], [6.681, 3.41, 10.34], [9.48, 6.137, 7.078], [3.068, 1.786, 12.544], [8.721, 3.647, 7.429], [3.735, 7.748, 5.447], [1.693, 9.014, 9.706], [0.486, 8.895, 5.822], [9.959, 2.29, 10.23], [8.904, 7.27, 10.852], [1.92, 6.02, 6.626], [4.563, 8.34, 8.26], [8.461, 2.752, 12.199], [1.916, 9.595, 5.377], [7.23, 5.635, 11.735], [0.292, 7.362, 5.252], [4.506, 8.326, 11.478], [6.92, 2.72, 11.802], [8.717, 0.44, 5.953], [3.476, 9.358, 5.827], [0.119, 4.393, 5.67], [10.071, 3.192, 6.664], [9.842, 3.276, 11.533], [9.642, 1.796, 5.952], [0.574, 0.648, 8.452], [3.027, 8.901, 11.957], [1.937, 2.371, 10.094], [6.253, 3.674, 13.019], [8.234, 5.179, 7.566], [8.316, 9.675, 11.89], [5.866, 0.78, 7.455], [6.508, 5.762, 21.252], [6.13, 8.378, 18.87], [4.759, 6.875, 20.961], [8.236, 7.073, 15.539], [6.507, 4.389, 22.724], [9.572, 1.585, 17.467], [1.261, 3.098, 22.352], [4.869, 6.145, 16.849], [3.01, 4.389, 22.723], [6.475, 0.407, 19.158], [8.26, 8.348, 22.348], [1.486, 4.492, 18.562], [1.262, 9.604, 20.765], [9.82, 2.078, 15.61], [8.35, 5.004, 18.472], [1.097, 5.014, 16.549], [3.008, 5.762, 21.249], [3.009, 9.639, 22.724], [10.009, 0.515, 21.248], [10.009, 4.392, 22.724], [3.009, 1.948, 22.778], [6.509, 7.198, 22.777], [1.396, 9.444, 18.637], [1.261, 4.353, 20.768], [1.21, 6.944, 16.128], [10.149, 5.491, 19.103], [6.43, 6.156, 14.277], [4.469, 1.122, 17.243], [7.938, 0.244, 17.007], [8.257, 4.353, 20.769], [8.26, 3.098, 22.351], [0.792, 7.806, 17.788], [10.009, 1.95, 22.776], [3.008, 7.198, 22.774], [4.759, 1.627, 20.961], [10.009, 7.201, 22.776], [2.529, 2.122, 15.385], [9.904, 10.462, 18.955], [3.844, 4.8, 14.551], [8.258, 9.603, 20.764], [3.125, 3.415, 18.171], [7.384, 8.699, 14.718], [5.171, 9.211, 16.563], [3.348, 8.436, 18.532], [8.259, 6.878, 20.96], [0.719, 2.61, 18.12], [8.427, 3.044, 18.165], [6.514, 10.209, 15.595], [3.014, 5.806, 19.149], [10.152, 7.175, 15.008], [2.535, 1.721, 17.316], [6.509, 0.512, 21.251], [1.288, 0.06, 16.975], [2.901, 0.412, 19.119], [10.008, 9.641, 22.717], [1.26, 8.348, 22.348], [4.759, 9.6, 20.767], [1.261, 1.63, 20.961], [7.926, 9.396, 18.607], [4.734, 6.895, 18.638], [4.76, 4.351, 20.766], [6.51, 1.948, 22.777], [6.51, 9.639, 22.723], [4.76, 8.346, 22.35], [2.785, 7.604, 15.09], [8.259, 1.629, 20.96], [3.009, 0.512, 21.252], [4.494, 6.477, 14.989], [1.259, 6.878, 20.959], [4.73, 9.973, 18.435], [10.008, 5.764, 21.252], [4.76, 3.097, 22.35], [10.35, 3.885, 14.743], [4.44, 6.782, 12.089], [1.934, 10.35, 14.232], [8.366, 7.959, 17.332], [5.571, 1.055, 14.581], [4.254, 2.702, 14.168], [8.202, 5.332, 16.586], [6.493, 5.662, 19.125], [5.643, 3.042, 18.436]]}, "structure_after_r2SCAN": {"cell_angstrom": [10.5, 10.5, 28.0], "elements": "O O Si O O O O O O Si Si Si Si O O Si O Si O O O Si Si O O Si O O Si O O O O Si O Si Si O O Si O O O O O O O O Si O O O Si O O O O Si Si Si Si O Si Si O O O O O Si O O Hf O O Hf O Hf Hf O O O Hf Hf O O Hf O Hf O Hf O O O Hf O Hf O O O O O Hf O O O O O O O O O O O O O O O O Hf O O Hf Hf O O O Hf O O Hf Hf O O O Hf O O Hf Hf O Hf Hf Hf Dy O Ra O O Dy O O Ra", "tags": "110010010100100011101110111010101001111001101001011001010110000100111010212121212121211122222212111112212222111211112111111211222211222212212122111111111", "positions_angstrom": [[0.135, 3.193, 12.853], [4.446, 8.358, 9.868], [0.344, 5.976, 6.149], [9.718, 9.804, 5.337], [4.359, 2.642, 10.493], [4.152, 6.838, 7.836], [7.251, 0.693, 5.222], [9.411, 4.713, 10.946], [0.529, 8.757, 7.456], [6.811, 10.168, 11.326], [0.458, 9.596, 8.828], [3.5, 6.407, 6.409], [6.9, 5.088, 13.104], [6.832, 5.11, 6.699], [0.654, 3.058, 7.88], [5.507, 4.121, 6.567], [6.881, 10.238, 9.714], [9.366, 8.708, 11.113], [7.833, 5.666, 9.051], [6.113, 8.684, 7.841], [4.47, 5.196, 9.998], [5.178, 3.754, 9.668], [8.255, 5.779, 10.612], [4.323, 5.068, 5.952], [0.333, 8.585, 11.878], [1.768, 8.271, 11.117], [2.126, 6.706, 10.782], [5.189, 3.599, 8.075], [0.664, 2.094, 9.179], [5.562, 2.706, 5.695], [8.374, 5.019, 13.704], [8.28, 10.356, 7.425], [6.274, 1.105, 11.792], [6.818, 10.139, 8.108], [4.544, 0.043, 5.305], [2.933, 2.736, 11.27], [3.394, 5.694, 11.116], [5.759, 9.076, 11.95], [9.622, 9.35, 9.666], [5.759, 1.071, 5.858], [3.595, 9.379, 7.456], [2.754, 4.335, 11.692], [6.659, 3.381, 10.268], [9.48, 6.137, 7.078], [2.888, 1.762, 12.512], [8.721, 3.647, 7.429], [3.735, 7.748, 5.447], [1.69, 9.09, 9.734], [0.486, 8.895, 5.822], [9.993, 2.285, 10.272], [8.831, 7.248, 10.888], [1.92, 6.02, 6.626], [4.563, 8.34, 8.26], [8.318, 2.539, 12.124], [1.916, 9.595, 5.377], [6.977, 5.709, 11.597], [0.292, 7.362, 5.252], [4.454, 8.274, 11.482], [6.771, 2.636, 11.733], [8.717, 0.44, 5.953], [3.476, 9.358, 5.827], [0.119, 4.393, 5.67], [10.071, 3.192, 6.664], [9.677, 3.239, 11.58], [9.642, 1.796, 5.952], [0.574, 0.648, 8.452], [3.014, 8.896, 11.968], [1.98, 2.336, 10.03], [6.109, 3.64, 12.861], [8.234, 5.179, 7.566], [8.314, 9.718, 11.844], [5.866, 0.78, 7.455], [6.15, 5.447, 21.102], [5.765, 8.093, 18.72], [4.402, 6.56, 20.811], [8.039, 6.842, 15.34], [6.149, 4.074, 22.574], [9.245, 1.348, 17.376], [0.903, 2.783, 22.202], [4.634, 5.84, 16.751], [2.652, 4.074, 22.573], [6.122, 0.097, 18.964], [7.902, 8.033, 22.198], [1.155, 4.248, 18.441], [0.904, 9.288, 20.615], [9.439, 1.942, 15.514], [8.028, 4.782, 18.255], [0.858, 4.864, 16.465], [2.65, 5.447, 21.099], [2.651, 9.324, 22.574], [9.651, 0.2, 21.098], [9.651, 4.076, 22.574], [2.652, 1.633, 22.628], [6.152, 6.883, 22.627], [0.964, 9.286, 18.488], [0.903, 4.038, 20.618], [0.998, 6.774, 16.032], [9.79, 5.217, 18.972], [6.192, 6.088, 14.184], [4.034, 0.873, 16.923], [7.793, -0.1, 16.912], [7.9, 4.038, 20.619], [7.902, 2.783, 22.201], [0.44, 7.635, 17.669], [9.652, 1.635, 22.626], [2.65, 6.882, 22.624], [4.402, 1.312, 20.811], [9.652, 6.886, 22.626], [2.021, 1.871, 15.265], [9.555, 10.216, 18.911], [3.846, 4.26, 14.523], [7.9, 9.288, 20.614], [2.753, 3.162, 17.97], [7.544, 8.579, 14.465], [5.167, 9.048, 16.347], [3.064, 8.174, 18.152], [7.901, 6.562, 20.81], [0.332, 2.412, 18.042], [8.032, 2.819, 17.993], [6.54, 9.99, 15.385], [2.657, 5.562, 19.011], [9.965, 6.898, 14.883], [2.107, 1.475, 17.167], [6.151, 0.197, 21.101], [0.691, -0.058, 16.876], [2.56, 0.12, 18.918], [9.651, 9.326, 22.567], [0.902, 8.033, 22.198], [4.401, 9.285, 20.617], [0.903, 1.314, 20.811], [7.557, 9.066, 18.483], [4.39, 6.618, 18.508], [4.402, 4.036, 20.616], [6.152, 1.633, 22.627], [6.152, 9.324, 22.573], [4.402, 8.031, 22.2], [2.569, 7.106, 14.905], [7.901, 1.314, 20.81], [2.651, 0.197, 21.102], [4.237, 6.039, 14.89], [0.901, 6.563, 20.809], [4.409, 9.708, 18.127], [9.65, 5.448, 21.102], [4.402, 2.782, 22.2], [9.853, 3.948, 14.905], [4.328, 6.715, 12.062], [0.479, 10.989, 13.842], [7.964, 7.556, 17.214], [5.797, 1.03, 14.538], [3.962, 2.152, 14.363], [8.338, 4.974, 16.317], [6.173, 5.361, 18.956], [5.27, 2.742, 18.374]]}, "notes_on_the_results": {"known_limit": "Where our DFT code holds a lanthanide's 4f shell in the core, it uses pslibrary's PAW files with an added f projector. That projector was set by agreement with VASP, so a repeat in VASP isn't wholly independent. "}, "run_times": ["melt and quench of 2 cells with the learned potential PET-MAD, 64 runs (153 atoms): 2,595 to 5,361 s each on 4 vCPUs (AMD EPYC, Intel Xeon).", "r²SCAN relaxation in our DFT code, 128 runs (153 atoms): 208 to 2,687 s each on 16 vCPUs (AMD EPYC, Intel Xeon).", "HSE06 single point in our DFT code, 4 runs (153 atoms): 413 to 945 s each on 16 vCPUs (AMD EPYC, Intel Xeon)."]}